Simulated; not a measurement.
{"material": "HfO2 with Al on 6.25% of the cation sites, Sc on 6.25% of the cation sites and compensating vacancies on 3.12% of the O sites, stress-free", "series": ["HfO2 with 2 X on cation sites, 2 Sc on cation sites and 2 anion vacancies, in a cell of 32 formula units, stress-free: the element X changes", "HfO2 with 2 Al on cation sites, 2 X on cation sites and 2 anion vacancies, in a cell of 32 formula units, stress-free: the element X changes", "Fluorite oxides with 2 Al on cation sites, 2 Sc on cation sites and 2 anion vacancies, in a cell of 32 formula units, stress-free: the host changes", "HfO2 with n Al on cation sites, n Sc on cation sites and n anion vacancies, in a cell of 32 formula units, stress-free: the number n changes"], "method": "Plane-wave PAW DFT in our DFT code, with static nuclei, in a neutral periodic cell of 32 formula units, Hf28Al2Sc2O62. Structures were searched with the learned potential PET-MAD, which also proposed the steps, and relaxed on r²SCAN+rVV10's forces at the k-point (¼, ¼, ¼). Values in r²SCAN, PBEsol and LDA are each relaxed again in that functional, on its own lattice, and HSE06's are single points on the r²SCAN+rVV10 structures. Energies, gaps and charges are taken on four k-points that include Γ, after a search for lower electronic states, which also tries spin in the main method, and in the others if the gap is narrow. A gap is between the last filled and the first empty level there, a defect's included. The smooth cutoff is centred at 570 eV, or 510 eV in HSE06. The cell's edges are free and its angles held, but for the monoclinic phase's own. The polar phase's long axis is a, its polar and spacer layers alternate along b, and its polar axis is c. Space groups are those of the pure oxides. Each phase was tested for a plateau by relaxing its atoms further, towards 0.001 eV/Å, and then its cell if they moved, and any fall of over 0.5 meV per formula unit was kept. The cations are in one fixed quasi-random arrangement. Coordinations are Hoppe's effective ones, with their weighted bond lengths. PET-MAD tried each compensating vacancy or guest anion on each site in turn, separately in each stress-free phase. With several such vacancies that reaches only a few of their arrangements, so a phase's lowest one may lie several to tens of meV per formula unit under the one that is given. The search for the tetragonal phase leans against forms in which Hf and Zr lose their eighth bond, and of two searches for a sevenfold phase, one that keeps it whole is preferred to one that half collapses. Two cells' levels are lined up by the mean electrostatic potential at their O atoms. There is no vibrational, surface or interface energy.", "known_errors": ["The checks against measurements give mean differences, for r²SCAN+rVV10 unless another method is named. Our marks were set beforehand. A value's is in brackets, and changes between compositions or stresses have to be within 50% of their size, with 80% going the right way.", "The polar phase's lattice constants, against measured ones of HfO2 with Ce, Y or Zr and of ZrO2: 0.6% off on 16 values (mark 1%). This met our marks.", "The HSE06 gap, against a film of Hf0.5Zr0.5O2: 6% too high on 1 value (mark 10%). This met our marks.", "The tetragonal phase's energy over the monoclinic's at 0 K, against the heats of that change in hot HfO2 and ZrO2: 28% too high on 2 values (mark 30%); the change is 98% off. This missed our marks.", "Whether the dopants with which one lab found a high remanent polarisation (Y, La, Sr, Ba, Nd, Sm and Er) favour polar over monoclinic HfO2, at 6.25%, more than those with a low one (Al, Ga, In, Mg, Co and Ni): 42 of 42 pairs go the right way. This met our marks. The order within either group wasn't tested.", "Which way HfO2's phases move with more Y, Sr, Ba, Mg or Ce, against experiment: 5 of 6 go the right way. This met our marks. The wrong one is Mg's.", "Other dopants weren't checked, nor the effects of vacancies or strain.", "VASP's r²SCAN+rVV10 differs by 6% on 23 energies (of 36 meV per formula unit on average).", "In undoped crystals, on 33 energies (of 47 meV per formula unit on average), the differences from the RPA are 6% for r²SCAN+rVV10, 33% for r²SCAN, 13% for PBEsol, 35% for LDA and 50% for HSE06.", "A doped cell's stress-free phases are searched twice, the second time harder. So a lower form may remain.", "Another quasi-random arrangement of the dopants changed 84 energies between phases by 24% on average, and 28 meV per formula unit at most."], "doubts": ["Some of these results are doubtful; see the notes after them."], "energy_over_the_polar_phase_meV_per_formula_unit": {"monoclinic (P2₁/c)": {"r²SCAN+rVV10": -40.9, "r²SCAN": -56.5, "PBEsol": -54.6, "HSE06": -64.3, "methods_agree_on_the_sign": "yes"}, "antipolar orthorhombic (Pbca)": {"r²SCAN+rVV10": -8.3, "r²SCAN": -3.9, "PBEsol": -5.6, "HSE06": 1.5, "methods_agree_on_the_sign": "too close to tell"}, "tetragonal (P4₂/nmc)": {"r²SCAN+rVV10": -21.9, "r²SCAN": -20.9, "PBEsol": -17.6, "HSE06": -21.8, "methods_agree_on_the_sign": "yes"}, "non-polar orthorhombic (Pbcn)": {"r²SCAN+rVV10": 48.7, "r²SCAN": 10.8, "PBEsol": 45.2, "HSE06": -7.4, "methods_agree_on_the_sign": "no among these, but there is no value in LDA"}}, "lowest_of_these": {"r²SCAN+rVV10": "monoclinic", "r²SCAN": "monoclinic", "PBEsol": "monoclinic", "LDA": "monoclinic", "HSE06": "monoclinic"}, "r²SCAN+rVV10_over_the_polar_phase_in_two_other_quasi_random_arrangements_searched_once_meV_per_formula_unit": [{"monoclinic": -38.8, "antipolar": -14.2, "tetragonal": 3.2, "Pbcn": 71.4}, {"monoclinic": -41.7, "antipolar": -20.1, "tetragonal": -14.9, "Pbcn": 76.4}], "changes": {"from": "HfO2, stress-free", "the monoclinic (P2₁/c) phase's energy over the polar phase's, in meV per formula unit": {"r²SCAN+rVV10": 3.3, "r²SCAN": 5.2, "PBEsol": 6.2, "HSE06": 5.0, "methods_agree_on_the_sign": "yes"}, "the antipolar orthorhombic (Pbca) phase's energy over the polar phase's, in meV per formula unit": {"r²SCAN": 12.1, "PBEsol": 11.1, "HSE06": 14.9, "methods_agree_on_the_sign": "yes"}, "the tetragonal (P4₂/nmc) phase's energy over the polar phase's, in meV per formula unit": {"r²SCAN+rVV10": -103.2, "r²SCAN": -103.6, "PBEsol": -92.9, "HSE06": -99.0, "methods_agree_on_the_sign": "yes"}, "the non-polar orthorhombic (Pbcn) phase's energy over the polar phase's, in meV per formula unit": {"r²SCAN+rVV10": -17.2, "r²SCAN": -9.6, "PBEsol": -17.4, "HSE06": -3.3, "methods_agree_on_the_sign": "yes among these, but there is no value in LDA"}, "the polar phase's gap, in eV": {"r²SCAN+rVV10": -0.38, "r²SCAN": -0.34, "PBEsol": -0.31, "LDA": -0.32, "HSE06": -0.4, "methods_agree_on_the_sign": "yes"}, "the polar phase's last filled and first empty levels, in eV": {"HSE06": [0.15, -0.26]}}, "phases": {"polar orthorhombic (Pca2₁)": {"search": "PET-MAD relaxed 203 starts, of which 178 kept this phase, and r²SCAN+rVV10 refined 18.", "r²SCAN+rVV10": {"a_b_c_A": [5.185, 5.019, 5.04], "volume_per_cation_site_A3": 32.79, "by_element": {"Al": {"coordination": 5.4, "bond_A": 1.919, "bader_charge_e": 2.59}, "Hf": {"coordination": 6.5, "bond_A": 2.12, "bader_charge_e": 2.73}, "Sc": {"coordination": 6.4, "bond_A": 2.137, "bader_charge_e": 2.13}, "O": {"coordination": 3.3, "bond_A": 2.105, "bader_charge_e": -1.38}}, "mean_anion_shifts_from_fluorite_A": {"tetragonal_along_a": 0.31, "polar_along_c": 0.208, "antipolar_along_c": 0.222}, "rms_shift_from_the_pure_phase_A": 0.23}, "r²SCAN": {"a_b_c_A": [5.208, 5.031, 5.054]}, "PBEsol": {"a_b_c_A": [5.184, 5.019, 5.039]}, "LDA": {"a_b_c_A": [5.128, 4.98, 4.995]}, "gap_eV": {"r²SCAN+rVV10": 4.6, "r²SCAN": 4.64, "PBEsol": 4.07, "LDA": 4.05, "HSE06": 5.74}, "lowest_sites_found": [{"what": "anion vacancy", "bonded_sites": ["Al", "Hf", "Hf"], "nearest_dopant_A": 2.0, "nearest_vacancy_A": 3.0}, {"what": "anion vacancy", "bonded_sites": ["Al", "Hf", "Hf"], "nearest_dopant_A": 2.1, "nearest_vacancy_A": 3.0}]}, "monoclinic (P2₁/c)": {"search": "PET-MAD relaxed 171 starts, of which 171 kept this phase, and r²SCAN+rVV10 refined 16.", "r²SCAN+rVV10": {"a_b_c_A": [5.244, 5.102, 5.138], "angles_deg": [90.0, 90.0, 99.4], "volume_per_cation_site_A3": 33.91, "by_element": {"Al": {"coordination": 5.3, "bond_A": 1.916, "bader_charge_e": 2.59}, "Hf": {"coordination": 6.5, "bond_A": 2.115, "bader_charge_e": 2.71}, "Sc": {"coordination": 6.6, "bond_A": 2.149, "bader_charge_e": 2.13}, "O": {"coordination": 3.3, "bond_A": 2.102, "bader_charge_e": -1.38}}}, "r²SCAN": {"a_b_c_A": [5.268, 5.121, 5.142], "angles_deg": [90.0, 90.0, 99.5]}, "PBEsol": {"a_b_c_A": [5.246, 5.104, 5.138], "angles_deg": [90.0, 90.0, 99.6]}, "LDA": {"a_b_c_A": [5.194, 5.057, 5.1], "angles_deg": [90.0, 90.0, 99.6]}, "gap_eV": {"r²SCAN+rVV10": 4.15, "r²SCAN": 4.21, "PBEsol": 3.71, "LDA": 3.64, "HSE06": 5.3}, "last_filled_and_first_empty_levels'_shifts_from_the_polar_phase_eV": {"HSE06": [0.0, -0.44]}, "lowest_sites_found": [{"what": "anion vacancy", "bonded_sites": ["Al", "Hf", "Hf"], "nearest_dopant_A": 2.1, "nearest_vacancy_A": 2.8}, {"what": "anion vacancy", "bonded_sites": ["Al", "Hf", "Hf"], "nearest_dopant_A": 2.0, "nearest_vacancy_A": 2.8}]}, "antipolar orthorhombic (Pbca)": {"search": "PET-MAD relaxed 171 starts, of which 171 kept this phase, and r²SCAN+rVV10 refined 18.", "r²SCAN+rVV10": {"a_b_c_A": [5.184, 4.988, 5.031], "volume_per_cation_site_A3": 32.52, "by_element": {"Al": {"coordination": 5.4, "bond_A": 1.929, "bader_charge_e": 2.6}, "Hf": {"coordination": 6.6, "bond_A": 2.121, "bader_charge_e": 2.72}, "Sc": {"coordination": 6.0, "bond_A": 2.142, "bader_charge_e": 2.12}, "O": {"coordination": 3.3, "bond_A": 2.106, "bader_charge_e": -1.38}}}, "r²SCAN": {"a_b_c_A": [5.195, 5.003, 5.045]}, "PBEsol": {"a_b_c_A": [5.18, 4.988, 5.03]}, "LDA": {"a_b_c_A": [5.127, 4.95, 4.988]}, "gap_eV": {"r²SCAN+rVV10": 4.33, "r²SCAN": 4.38, "PBEsol": 3.84, "LDA": 3.87, "HSE06": 5.48}, "last_filled_and_first_empty_levels'_shifts_from_the_polar_phase_eV": {"HSE06": [-0.14, -0.39]}, "lowest_sites_found": [{"what": "anion vacancy", "bonded_sites": ["Al", "Hf", "Hf"], "nearest_dopant_A": 2.1, "nearest_vacancy_A": 4.8}, {"what": "anion vacancy", "bonded_sites": ["Al", "Hf", "Hf", "Sc"], "nearest_dopant_A": 2.2, "nearest_vacancy_A": 4.8}]}, "tetragonal (P4₂/nmc)": {"search": "PET-MAD relaxed 171 starts, of which 166 kept this phase, and r²SCAN+rVV10 refined 18.", "r²SCAN+rVV10": {"a_b_c_A": [5.129, 5.061, 5.043], "volume_per_cation_site_A3": 32.72, "by_element": {"Al": {"coordination": 4.0, "bond_A": 1.8, "bader_charge_e": 2.58}, "Hf": {"coordination": 6.6, "bond_A": 2.127, "bader_charge_e": 2.73}, "Sc": {"coordination": 6.1, "bond_A": 2.147, "bader_charge_e": 2.13}, "O": {"coordination": 3.2, "bond_A": 2.1, "bader_charge_e": -1.39}}, "rms_shift_from_the_pure_phase_A": 0.39, "share_of_Hf_and_Zr_with_eight_bonds_of_those_that_vacancies_allow": 0.48}, "r²SCAN": {"a_b_c_A": [5.151, 5.076, 5.056]}, "PBEsol": {"a_b_c_A": [5.125, 5.06, 5.042]}, "LDA": {"a_b_c_A": [5.072, 5.015, 4.999]}, "gap_eV": {"r²SCAN+rVV10": 4.77, "r²SCAN": 4.81, "PBEsol": 4.24, "LDA": 4.21, "HSE06": 5.98}, "last_filled_and_first_empty_levels'_shifts_from_the_polar_phase_eV": {"HSE06": [-0.13, 0.12]}, "lowest_sites_found": [{"what": "anion vacancy", "bonded_sites": ["Al", "Hf", "Hf", "Sc"], "nearest_dopant_A": 2.1, "nearest_vacancy_A": 3.2}, {"what": "anion vacancy", "bonded_sites": ["Al", "Hf", "Hf", "Hf"], "nearest_dopant_A": 2.1, "nearest_vacancy_A": 3.2}]}, "non-polar orthorhombic (Pbcn)": {"search": "PET-MAD relaxed 171 starts, of which 170 kept this phase, and r²SCAN+rVV10 refined 9.", "r²SCAN+rVV10": {"a_b_c_A": [5.602, 4.922, 5.16], "volume_per_cation_site_A3": 35.57, "by_element": {"Al": {"coordination": 4.9, "bond_A": 1.863, "bader_charge_e": 2.58}, "Hf": {"coordination": 5.7, "bond_A": 2.076, "bader_charge_e": 2.73}, "Sc": {"coordination": 5.3, "bond_A": 2.07, "bader_charge_e": 2.12}, "O": {"coordination": 2.9, "bond_A": 2.06, "bader_charge_e": -1.38}}}, "r²SCAN": {"a_b_c_A": [5.674, 4.906, 5.189]}, "PBEsol": {"a_b_c_A": [5.604, 4.924, 5.158]}, "gap_eV": {"r²SCAN+rVV10": 4.51, "r²SCAN": 4.54, "PBEsol": 4.16, "HSE06": 5.74}, "last_filled_and_first_empty_levels'_shifts_from_the_polar_phase_eV": {"HSE06": [-0.41, -0.4]}, "lowest_sites_found": [{"what": "anion vacancy", "bonded_sites": ["Al", "Hf", "Sc"], "nearest_dopant_A": 2.0, "nearest_vacancy_A": 9.1}, {"what": "anion vacancy", "bonded_sites": ["Al", "Hf", "Hf"], "nearest_dopant_A": 2.0, "nearest_vacancy_A": 9.1}]}}, "r²SCAN+rVV10_structure_of_the_polar_phase": {"cell_A": [[10.37, 0.0, 0.0], [0.0, 10.038, 0.0], [0.0, 0.0, 10.08]], "fractional_positions": {"Al": "0.0318 0.9953 0.0185; 0.5261 0.5522 0.4843", "Hf": "0.0116 0.0069 0.4958; 0.9840 0.2311 0.2356; 0.9757 0.2357 0.7548; 0.0206 0.5074 0.9965; 0.0183 0.5052 0.4973; 0.9887 0.7363 0.2490; 0.9888 0.7525 0.7608; 0.2394 0.0036 0.2577; 0.2234 0.0000 0.7592; 0.2530 0.2555 0.0201; 0.2473 0.2393 0.5126; 0.2413 0.5051 0.7380; 0.2652 0.7352 0.9951; 0.2726 0.7381 0.4995; 0.5066 0.9973 0.0070; 0.5133 0.0116 0.5012; 0.5002 0.2426 0.2404; 0.4676 0.2268 0.7663; 0.5158 0.5121 0.9845; 0.4833 0.7370 0.2418; 0.7397 0.0030 0.2467; 0.7236 0.0080 0.7478; 0.7503 0.2489 0.9935; 0.7612 0.2437 0.4921; 0.7340 0.5088 0.2465; 0.7564 0.5157 0.7543; 0.7690 0.7515 0.0009; 0.7691 0.7426 0.5033", "Sc": "0.2393 0.5091 0.2507; 0.4826 0.7419 0.7484", "O": "0.1398 0.1262 0.1277; 0.1125 0.1448 0.3768; 0.1258 0.1407 0.6327; 0.0822 0.1249 0.8842; 0.0877 0.3821 0.1465; 0.1873 0.4053 0.4234; 0.0778 0.3936 0.6618; 0.1714 0.3954 0.9028; 0.1315 0.6402 0.1220; 0.1203 0.6434 0.3752; 0.1443 0.6374 0.6219; 0.1205 0.6382 0.8704; 0.0696 0.9063 0.1851; 0.1853 0.9127 0.4344; 0.0604 0.9105 0.6730; 0.1750 0.9021 0.9338; 0.3898 0.1046 0.1366; 0.3720 0.1440 0.3869; 0.3715 0.0969 0.6357; 0.3441 0.1128 0.8857; 0.3349 0.3443 0.1865; 0.3501 0.3532 0.6526; 0.4155 0.3447 0.9266; 0.3873 0.6049 0.1145; 0.3821 0.5993 0.3703; 0.4033 0.6072 0.6089; 0.3670 0.6008 0.8650; 0.3185 0.8399 0.1727; 0.4273 0.8540 0.4136; 0.3093 0.8350 0.6800; 0.4278 0.8380 0.9259; 0.6380 0.1379 0.1249; 0.6185 0.1402 0.3720; 0.6202 0.1617 0.6284; 0.5943 0.1290 0.8814; 0.5884 0.3941 0.1384; 0.6139 0.4007 0.4128; 0.6498 0.3856 0.8696; 0.6351 0.6384 0.1213; 0.6224 0.6577 0.3721; 0.6463 0.6032 0.6121; 0.6253 0.6426 0.8695; 0.5730 0.9032 0.1768; 0.6866 0.9144 0.4345; 0.5641 0.9085 0.6692; 0.6789 0.9089 0.9274; 0.8918 0.0976 0.1059; 0.8674 0.1054 0.3661; 0.8732 0.1076 0.6150; 0.8317 0.1350 0.8560; 0.8222 0.3393 0.1700; 0.9197 0.3469 0.4094; 0.8134 0.3553 0.6507; 0.9069 0.3654 0.9072; 0.8855 0.5959 0.1286; 0.8634 0.6003 0.3796; 0.9014 0.6141 0.6302; 0.8718 0.6193 0.8814; 0.8178 0.8316 0.1846; 0.9337 0.8368 0.4289; 0.8113 0.8364 0.6867; 0.9344 0.8576 0.9374"}}, "notes_on_the_results": {"doubts": ["The cell that is listed as tetragonal is so only on average. It has distorted with the cell's own period, and only 48% of the Hf and Zr that could have eight bonds keep them. An undistorted tetragonal phase would lie higher.", "In LDA, the Pbcn phase relaxed to a structure nearer to the polar phase. It ended 0.20 Å rms from the pure polar phase, with 0 atoms over 0.7 Å from its sites, and 18% of the way to another variant of it."]}, "run_times": ["one phase's search with PET-MAD, and its r²SCAN+rVV10 relaxations in our DFT code, 20 runs (94 atoms): 512 to 6,491 s each on 8 vCPUs (AMD EPYC, Intel Xeon).", "tighter r²SCAN+rVV10 relaxations of the phases in our DFT code, 15 runs (94 atoms): 59 to 254 s each on 8 vCPUs (AMD EPYC, Intel Xeon).", "r²SCAN+rVV10 single points in our DFT code, with a search for lower electronic states and Bader charges (94 atoms): 2,106 s on 8 vCPUs (AMD EPYC).", "the phases, bands and saddle relaxed again in r²SCAN, in our DFT code, with steps from PET-MAD (94 atoms): 2,533 s on 8 vCPUs (AMD EPYC).", "tighter r²SCAN relaxations of the phases in our DFT code (94 atoms): 339 s on 8 vCPUs (AMD EPYC).", "r²SCAN single points in our DFT code, with a search for lower electronic states (94 atoms): 769 s on 8 vCPUs (AMD EPYC).", "the phases, bands and saddle relaxed again in PBEsol, in our DFT code, with steps from PET-MAD (94 atoms): 4,830 s on 8 vCPUs (Intel Xeon).", "tighter PBEsol relaxations of the phases in our DFT code (94 atoms): 287 s on 8 vCPUs (Intel Xeon).", "PBEsol single points in our DFT code, with a search for lower electronic states (94 atoms): 176 s on 8 vCPUs (AMD EPYC).", "the phases, bands and saddle relaxed again in LDA, in our DFT code, with steps from PET-MAD (94 atoms): 3,361 s on 8 vCPUs (Intel Xeon).", "tighter LDA relaxations of the phases in our DFT code (94 atoms): 297 s on 8 vCPUs (Intel Xeon).", "LDA single points in our DFT code, with a search for lower electronic states (94 atoms): 456 s on 8 vCPUs (Intel Xeon).", "HSE06 single points in our DFT code, with a search for lower electronic states (94 atoms): 78 s on one H100.", "r²SCAN+rVV10 single points in our DFT code, with a search for lower electronic states, 2 runs (94 atoms): 285 to 393 s each on 8 vCPUs (AMD EPYC)."]}